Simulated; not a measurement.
{"formula": "LaAgOTe", "space_group": "P4/nmm", "property": "point defect", "of": {"defect": "N on Te's site"}, "method": {"name": "HSE06 supercell at one k-point, with the atoms held where r²SCAN left them after a search in PBEsol, and corrected for its size", "program": "VASP 6.6.1, with our DFT code for the band gap and the permittivities, and pydefect 0.10.1 for the correction"}, "notes": ["Charges from +1 to −1 were calculated, in a supercell of 48 atoms whose images lie 9.5 Å apart. There, at one mean-value k-point, away from Γ, VASP relaxed ten defect structures with PBEsol, and then, with r²SCAN, the best at each charge that the defect held. A relaxation stops, often at its first step in the second functional, once it is predicted to gain under 4 meV more in the first or 8 meV in the second, and that gain is counted. One that runs out of steps may have up to 50 meV left. The size correction (after Kumagai and Oba) uses a static permittivity of 17 to 21 by axis.", "Only the nearest neighbours are listed, so longer bonds may be left out.", "A shallow level's depth isn't the hybrid's own, since the model takes its mass and permittivity from the study in r²SCAN.", "The remaining notes are on the crystal's structure and ground state.", "r²SCAN puts Cu's and Ag's filled d levels too high, so such a compound's gap is typically 0.6 to 1.1 eV too narrow, and can close.", "With spin–orbit coupling a gap in r²SCAN is usually too narrow, so it needn't be nearer the real one than the gap without."], "caution": "Some of these results are doubtful; see the notes after them.", "structure": {"origin_choice": 2, "cell": {"a": 4.236, "c": 9.983}, "sites": [["Ag", "2a", 0.75, 0.25, 0], ["La", "2c", 0.25, 0.25, 0.3838], ["O", "2b", 0.75, 0.25, 0.5], ["Te", "2c", 0.25, 0.25, 0.802]], "relaxed_in": "r²SCAN", "starting_structure": "a calculated one, made by putting other elements into a structure from the Materials Project or the Crystallography Open Database and relaxing it with the learned potential PET-OMat"}, "values": {"host_band_gap_eV": 2.4, "stable_charges": [0, -1], "transition_levels": [{"charges": "0/-1", "above_valence_band_eV": 0.03, "below_conduction_band_eV": 2.37, "kind": "shallow acceptor"}]}, "ground_state": {"method": "r²SCAN", "program": "our DFT code", "energy_above_hull_meV_per_atom": 0, "magnetic_order": "none"}, "notes_on_the_results": {"notes": ["VASP then ran HSE06 on three of the defect's structures and on the perfect cell, with the atoms held. Those are the states that were stable in r²SCAN or might become so, and the hybrid hasn't tested any other charge. The valence-band top is the perfect cell's highest level, moved by r²SCAN's step from its k-point to the true top, and the gap of 2.4 eV is HSE06's by our DFT code. These values leave out spin–orbit coupling, which narrows the ground state's gap by 0.23 eV.", "As the Fermi level rises through the gap, the defect's charge goes from 0 to −1. (0/−1) is shallow: no deeper state of its hole was found, and a hydrogen-like model with a calculated band mass of 0.71 free-electron masses binds it by roughly 0.025 eV. No positive state was found to be stable in the gap (though the crossing (+1/−1) lies only 0.11 eV inside the valence band).", "Counting from the valence-band top, the study from r²SCAN's energies, in the same gap, has (0/−1) shallow, about 0.025 eV from the valence-band top by a hydrogen-like model.", "At a charge of −1, it has 2 Ag at 2.06 to 2.20 Å and 2 La at 2.48 Å, where Te had 4 Ag at 2.90 Å and 4 La at 3.52 Å (of which 2 Ag are now 3.47 Å away and 2 La are now 4.21 Å away), and lies 1.2 Å off the site, and one Ag atom has moved 2.2 Å towards the defect's site.", "In HSE06 some of the charge is in a band at a charge of 0, so that state is left out.", "Much of the conduction-band bottom lies on La, whose 4f levels r²SCAN misplaces, so the defect's levels are less sure than usual.", "These further numbers aren't settled. A state at a charge of 0 isn't counted, since some of the charge is in a band. If it is counted, then by HSE06's own states, at +1, 0 and −1, (0/−1) lies 0.04 eV inside the valence band. The energy of so spread a hole depends on the cell. At its one k-point, the perfect crystal's highest filled level lies 0.13 eV below the valence-band top, and the hole gains up to 0.12 eV by exchange with itself."], "on_the_method": {"known_error": "Only two deep acceptors' levels were checked, which were 0.06 and 0.13 eV deeper than measured."}}, "run_times": {"this_property": ["Our DFT code, r²SCAN single point (8 atoms, 64 k-points): 4 s on 4 vCPUs (AMD EPYC).", "Our DFT code, HSE06 single point with band energies (8 atoms, 64 k-points, bands at 2 k-points): 66 s on 16 vCPUs (Intel Xeon).", "Our DFT code, r²SCAN single point with band energies (8 atoms, 147 k-points, bands at 4 k-points): 6 s on 4 vCPUs (AMD EPYC).", "Our DFT code, r²SCAN DFPT Γ-point phonons, permittivity and Born charges with their ground state (8 atoms, 100 k-points, further k-points of its own for the field's response): 32 s on 16 vCPUs (AMD EPYC).", "pydefect, finite-size charge corrections, 11 runs: 2 to 4 s each on 4 vCPUs, summing to 28 s.", "Its runs, timed or not, include those on the perfect crystal, and the semilocal search for the defect's structures."]}}